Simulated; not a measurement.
{"formula": "PtGeF6", "space_group": "C2/m", "property": "orbital make-up of the electronic states", "method": {"name": "r²SCAN+rVV10, with Löwdin's projections of the states", "program": "our DFT code", "known_error": "In our tests on 61 crystals, our DFT code and VASP agreed within 0.05 eV on a centre and 1 point on a share nine times in ten, but another choice of orbitals often changes a share by 10 to 60% of itself, and typically moves a centre by 0.1 eV, or by 0.3 for an early metal's d and 0.7 for a metal's p."}, "notes": ["Our DFT code projects the states on free atoms' orbitals, made orthogonal by Löwdin's method, and our own script averages over energy, so counts and shares are approximate.", "A shell's centre is the mean energy of the middle 80% of its filled states, over all its element's atoms, and its marks are the means around their 10% and 90% points. Its count includes its share of the bonds, so a formally empty shell has one too.", "What a shell has below the lowest energy that is counted, as in the 2s bands of N, O and F, is left out, so its count can be short.", "Energies are from the valence-band top, and states are counted down to −12 eV, or −17 for Ge 4s. A shell may have gaps between its marks, so its centre is a mean and needn't be a level. Weight in a distant band can pull a mark far out, and the centre too.", "The shares of the highest filled and the lowest empty state are means over any states that are degenerate with them. Those within 0.3 eV can differ, since a flatter band nearby can outweigh that state.", "The rest of the states lies in shells that aren't named, such as most elements' outer s, or in no orbital, as between the atoms. Most metals' empty p shells aren't projected on, so their neighbours' counts and shares take in part of that weight.", "These states are calculated without spin–orbit coupling, which would split Pt 5d.", "The remaining notes are on the crystal's structure and ground state.", "In our tests on compounds of Rh, Ir, Pd, Pt or Au with oxygen or a halogen, the gap in r²SCAN+rVV10 was typically 30 to 50% narrower than HSE06's, which may itself be too wide.", "With spin–orbit coupling a gap in r²SCAN+rVV10 is usually too narrow, so it needn't be nearer the real one than the gap without."], "structure": {"cell": {"a": 8.929, "b": 5.308, "c": 4.56, "beta": 109.4}, "sites": [["Pt", "2a", 0, 0, 0], ["Ge", "2d", 0, 0.5, 0.5], ["F", "4i", 0.335, 0, 0.6142], ["F", "8j", 0.0959, 0.2535, 0.7921]], "relaxed_in": "r²SCAN+rVV10", "starting_structure": "a calculated one from the Alexandria database"}, "values": {"filled_shells": {"Pt 5d": {"electrons_per_atom": 8.3, "centre_eV": -1.02, "lower_mark_eV": -6.2, "upper_mark_eV": -0.1}, "Ge 4s": {"electrons_per_atom": 0.5, "centre_eV": -9.76, "lower_mark_eV": -10.1, "upper_mark_eV": -6.7}, "Ge 4p": {"electrons_per_atom": 0.7, "centre_eV": -6.92, "lower_mark_eV": -8.3, "upper_mark_eV": -4.1}, "F 2p": {"electrons_per_atom": 5.5, "centre_eV": -4.99, "lower_mark_eV": -7.8, "upper_mark_eV": -3.1}}, "shares_within_0.3_eV_of_the_valence_band_top_percent": {"Pt 5d": 80, "F 2p": 6, "the rest": 13}, "shares_within_0.3_eV_of_the_conduction_band_bottom_percent": {"Pt 5d": 65, "F 2p": 24, "Ge 4s": 3, "Ge 4p": 1, "the rest": 7}, "shares_of_the_highest_filled_state_percent": {"Pt 5d": 80, "F 2p": 8, "the rest": 11}, "shares_of_the_lowest_empty_state_percent": {"Pt 5d": 63, "F 2p": 24, "Ge 4s": 5, "the rest": 7}}, "ground_state": {"method": "r²SCAN+rVV10", "program": "our DFT code", "energy_above_hull_meV_per_atom": 48, "magnetic_order": "none"}, "notes_on_the_results": {"notes": ["The remaining notes are on the crystal's structure and ground state.", "The crystal's relaxation began in space group P-1 with 8 atoms in the primitive cell, and ended within 0.03 Å of the higher symmetry of space group C2/m."]}, "run_times": {"this_property": ["Our DFT code, r²SCAN+rVV10 single point with density of states (8 atoms, 6×6×6 k-mesh, 13×13×13 k-mesh for the density of states): 17 s on 16 vCPUs (AMD EPYC)."]}}